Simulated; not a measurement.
{"formula": "Fe5Rh4Pd", "space_group": "P4/mmm", "property": "magnetic ground state among collinear orders", "method": {"name": "r²SCAN", "program": "dft", "known_error": "On metals of V to Ni other than oxides and halides in our tests, it told rightly whether a magnet has a net moment or is an antiferromagnet in 82 of 96, made strong magnets' net moments 14% too large on average, and gave moments to 13 of 22 that have no magnetic order. Its competing phases and elements may have used any of our builds. Put on one zero, their energies agreed within 0.13 meV per atom in nine of ten, but about one magnetic run in fifty ended in another state."}, "notes": ["The moments are spins alone, and a site's is that within a sphere whose radius is about 0.4 of its atom's shortest bond.", "A label such as Fe1 counts that element's sites, in the structure's order.", "Moments that are too large can reverse the polarisation's sign, as they do in iron.", "r²SCAN puts the magnetic metals Cr, Fe and Co too low in energy beside many of their compounds, so one that has been made can seem unstable, most of all where that element is among its competing phases.", "In our tests r²SCAN made most magnetic metals' net moments too large, a few by over half. A weak moment can be several times too large, and even a large one may not be real."], "caution": "Some of these results are doubtful; see the notes after them.", "structure": {"cell": {"a": 3.002, "c": 14.984}, "sites": [["Fe", "1a", 0, 0, 0], ["Fe", "2g", 0, 0, 0.1988], ["Fe", "2g", 0, 0, 0.3968], ["Rh", "2h", 0.5, 0.5, 0.0996], ["Rh", "2h", 0.5, 0.5, 0.299], ["Pd", "1d", 0.5, 0.5, 0.5]], "relaxed_in": "r²SCAN", "starting_structure": "a calculated one from the Alexandria database"}, "values": {"magnetic_order": "ferromagnetic", "kind_of_order_is_decided_in_this_method": false, "net_moment_μB_per_formula_unit": 21.14, "magnetisation_T": 1.82, "site_moments_μB": {"Fe1": 3.43, "Fe2": 3.43, "Fe3": 3.37, "Rh1": 1.1, "Rh2": 1.09, "Pd": 0.32}, "spin_polarisation_at_fermi_level_percent": -83, "list_of_orders": [{"order": "parallel spins", "energy_meV_per_magnetic_atom": 0}, {"order": "spins opposed in none of the Fe2–Fe3 pairs at 2.97 Å, none of the Fe1–Fe2 pairs at 2.98 Å and all of the Fe3–Fe3 pairs at 3.09 Å", "energy_meV_per_magnetic_atom": 3.9}, {"order": "spins opposed in half of the Fe2–Fe3 pairs at 2.97 Å, none of the Fe1–Fe2 pairs at 2.98 Å and all of the Fe3–Fe3 pairs at 3.09 Å", "energy_meV_per_magnetic_atom": 18.5}, {"order": "spins opposed in all of the Fe2–Fe3 pairs at 2.97 Å, all of the Fe1–Fe2 pairs at 2.98 Å and all of the Fe3–Fe3 pairs at 3.09 Å", "energy_meV_per_magnetic_atom": 38}]}, "ground_state": {"method": "r²SCAN", "program": "dft", "energy_above_hull_meV_per_atom": 34}, "notes_on_the_results": {"notes": ["By their coarse meshes of k-points, the list's energies can be several meV off.", "The polarisation is averaged over about 0.1 eV, and is negative since it favours the minority spin.", "The crystal's relaxation moved far from the starting structure.", "The magnetic order is undecided, since the lowest states are too close to rank with confidence. One of them has opposed spins and no net moment, and the values are for another.", "This is the lowest state found from 38 collinear starts. The list's distances and energies, per Fe, are from rougher runs with fewer k-points, on the structure relaxed from parallel spins. With the two compared states relaxed and with the full k-points, the best other state lies 3.0 meV per Fe higher. The best other state turns over less often than the simplest orders do, as with two layers up and two down, or unevenly, as with one spin in four. Against parallel spins, the lowest of the simplest lies at +38 meV per Fe with the full k-points. The list leaves out further states, from +35 up.", "The ground state leaves out spin–orbit coupling, which is strong on Rh, and can change or remove the moments, and with them the order and any gap."]}}